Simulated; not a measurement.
{"formula": "Ni3Mn2Sb(PO4)6", "space_group": "P1", "property": "Mössbauer parameters", "of": {"nucleus": "121Sb"}, "method": {"name": "r²SCAN", "program": "dft", "known_error": "In our tests its isomer shifts missed 16 measured ones by 0.5 mm/s on average, and its quadrupole couplings missed 83 measured ones of various elements, three of them Sb's, by 10% in the median."}, "notes": ["The parameters are for atoms at rest. Velocities are for the γ ray of 37.13 keV. They are calculated without the U, on the structure and in the magnetic order that r²SCAN+U gave. The coupling is eQVzz, for the ground level's tabulated quadrupole moment Q of −543 mb (Stone, IAEA, INDC(NDS)-0833, 2021).", "The hyperfine field rests on the calculated magnetic order, leaves out its orbital and dipolar parts, and isn't given as a value. At Sb in Pd₂MnSb it was 15% too large (Phys. Rev. C 13, OSTI 7362589).", "The isomer shift is against InSb, from the density at the nucleus by a straight line that is fitted to the measured shifts of 16 sites. In our tests that line put InSb itself at +0.47 mm/s, and not at zero. How well it ranks similar crystals hasn't been tested.", "Spin–orbit coupling is left out, which can move the gradients at and beside Sb. In our tests it moved some heavy elements' by next to nothing, and Bi's in Bi₂Se₃ by over half.", "The gradients are those of the magnetic state, whose order, uneven filling of the orbitals or slight distortion can give a site a gradient or an asymmetry that the structure's symmetry forbids.", "The remaining notes are on the crystal's structure and ground state.", "r²SCAN+U can choose the wrong magnetic order, or give one to a crystal that really has none.", "With a U, an order of the d orbitals can distort a crystal far more than it really does."], "caution": "The crystal's structure or ground state is in some doubt; see the notes after the results.", "values": {"sites": {"Sb": {"isomer_shift_mm_per_s": 9.16, "quadrupole_coupling_mm_per_s": 2.44, "Vzz_1e21_V_per_m2": -5.56, "asymmetry": 0.42, "Vzz_axis": "towards a neighbouring O", "contact_hyperfine_field_T": null}}}, "structure": {"cell": {"a": 8.251, "b": 8.289, "c": 8.542, "alpha": 118.11, "beta": 92.82, "gamma": 117.42}, "sites": [["Ni", "1a", 0, 0, 0], ["Ni", "1a", 0.2253, 0.5854, 0.8131], ["Ni", "1a", 0.4975, 0.9984, 0.5017], ["Mn", "1a", 0.3628, 0.2947, 0.6633], ["Mn", "1a", 0.8613, 0.2776, 0.1473], ["Sb", "1a", 0.7232, 0.5871, 0.3121], ["P", "1a", 0.1234, 0.8245, 0.6306], ["P", "1a", 0.301, 0.5062, 0.1193], ["P", "1a", 0.4155, 0.0763, 0.1929], ["P", "1a", 0.6014, 0.7716, 0.6908], ["P", "1a", 0.8149, 0.5044, 0.9065], ["P", "1a", 0.9075, 0.0952, 0.4123], ["O", "1a", 0.0501, 0.9469, 0.7639], ["O", "1a", 0.1014, 0.3193, 0.0927], ["O", "1a", 0.1106, 0.2518, 0.5659], ["O", "1a", 0.193, 0.7154, 0.684], ["O", "1a", 0.2576, 0.1029, 0.142], ["O", "1a", 0.2736, 0.9936, 0.5932], ["O", "1a", 0.308, 0.4567, 0.9248], ["O", "1a", 0.3214, 0.7161, 0.2568], ["O", "1a", 0.4115, 0.8796, 0.0515], ["O", "1a", 0.4312, 0.1281, 0.3946], ["O", "1a", 0.4545, 0.5884, 0.713], ["O", "1a", 0.4646, 0.4893, 0.1958], ["O", "1a", 0.5084, 0.8418, 0.6043], ["O", "1a", 0.6094, 0.3243, 0.7505], ["O", "1a", 0.6263, 0.2737, 0.2242], ["O", "1a", 0.6852, 0.6529, 0.5515], ["O", "1a", 0.754, 0.1203, 0.483], ["O", "1a", 0.7564, 0.9674, 0.883], ["O", "1a", 0.7952, 0.4619, 0.076], ["O", "1a", 0.8456, 0.7215, 0.9746], ["O", "1a", 0.8635, 0.8619, 0.3351], ["O", "1a", 0.9203, 0.1315, 0.2496], ["O", "1a", 0.9636, 0.629, 0.4242], ["O", "1a", 0.9698, 0.4689, 0.8521]], "relaxed_in": "r²SCAN+U (U = 2.4 eV on Ni and 1.7 eV on Mn)", "starting_structure": "a calculated one from the Alexandria database"}, "ground_state": {"method": "r²SCAN+U", "program": "dft", "energy_above_hull_meV_per_atom": 118, "magnetic_order": "ferromagnetic", "kind_of_order_is_decided_in_this_method": false}, "notes_on_the_results": {"notes": ["At Sb the calculation gives a contact hyperfine field of +11.9 T, counted as positive along the crystal's net spin moment.", "By Löwdin's projections, Sb's valence shell holds 0.94 s and 1.68 p electrons, of which the p orbital along the axis of Vzz holds 0.56 electrons, and the two across it 0.56 each on average. These counts move charge from anions to cations, so they compare only between sites with like neighbours, and to about 0.03 electron. In our tests an imbalance of under 0.2 electron followed the gradient poorly. In a few test crystals an s electron was worth about −19 mm/s of shift, and a p electron +1.", "The remaining notes are on the crystal's structure and ground state.", "The crystal's relaxation began in space group R3 with 36 atoms in the primitive cell, and didn't keep that symmetry.", "The magnetic order is undecided, since the lowest states are too close to rank with confidence.", "The electrons with a U may settle in several states, and this is the lowest that a search found in this cell.", "The crystal comes out as a metal with its U, which suits insulators: a U favours moments, and an order of charges or orbitals that would open a gap can be missed."]}, "run_times": {"this_property": ["r²SCAN single point, 3 runs (72 atoms, spin-polarised): from 1.9 min (12 k-points) to 69 min (108 k-points) on 16 vCPUs, summing to 1.8 h.", "r²SCAN single point with electric field gradients, 2 runs (72 atoms, spin-polarised): 29 min (75 k-points) and 1.9 h (126 k-points) on 16 vCPUs (Intel Xeon).", "Together these used 68 vCPU-hours."]}}